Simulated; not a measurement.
{"fragment": "CH3CH(CH3)OH", "formula": "C3H8O", "covered_by": "C6H6*, 3 in the cell, or 1.7 a nm²", "abbreviations": {"C6H6": "benzene, C6H6"}, "face": "Mo(110)", "about": "Part of a network of reactions for the thermal atomic layer deposition of Mo on itself. The slab was cut from the crystal at rev-vdW-DF2's lattice (a = 3.149 Å), and is 6.7 Å thick, with its lowest 50% of atoms held. In rev-vdW-DF2's tests of this slab with Cl, CO and an adatom, a finer k-mesh than the energies' moved an energy of adsorption by up to 0.03 eV (1.5%), a wider cell (where the site was the same) by 0.02 eV (0.8%), and more held layers by 0.02 eV (0.9%), where the percentages are of those energies' mean size. ", "method": "Plane-wave PAW DFT in our DFT code. rev-vdW-DF2 made the structures and vibrations, from starts that learned potentials proposed, and r²SCAN+rVV10, optB88-vdW and RPBE are single points on those structures. optB88-vdW is close kin to rev-vdW-DF2, so their agreement shows little. RPBE has no dispersion, so it binds large fragments too weakly, to the slab and to each other. A star marks what is adsorbed. Energies are electronic, with no zero-point energy unless they say so. PET-MAD ran with D3 dispersion. The slab is Mo100, with its lowest 50 atoms held, in a cell of 1.75 nm² by 25 Å, with a dipole correction. Its k-mesh is 2×2 shifted for structures and 3×3 for energies, which are extrapolated from a Gaussian smearing of 0.2 eV. Each energy had a search for lower electronic states. rev-vdW-DF2's also tested for a magnet, and the other methods have spin only where it found one. In a bond or a structure the slab's atoms are marked (s) and the layer's (l), and z is from the slab's highest atom under the layer alone. Atoms count as bonded within 1.22 times the sum of their covalent radii plus 0.1 Å, and hollows of different stacking aren't told apart. Wavenumbers are with the slab held still, so by the reduced mass the stretch of a bond to one of its atoms is too low, by up to about half where that atom is much the lighter. The layer is held still too, so the stretch of a heavy atom's bond to one of its light atoms can be several times too low. The layer's copies are spectators, and whatever the equation names is added to them. Every structure has that same count, which stay whole on the slab but are arranged anew, and its energy is taken against the layer alone, as its own search arranged it, which needn't be the lowest way. What is added can squeeze the spectators into the rest of a small cell, which can cost more than on a wide face at this coverage. Only a metal atom that is added, bare or in a complex, may bond to spectators, and not if one of its ligands is their like. Any other bond to one counts as another species, and so as another step. Whether such a layer would form, or last at a process's temperature, isn't tested here.", "the_layer_alone_in_rev-vdW-DF2": {"copies_by_their_bonds": {"C to 1 Mo (×3); C to 2 Mo (×2); C to 3 Mo": 3}}, "known_errors": ["Against 9 binding energies of H, O and small molecules on Ru, Rh and Ir, derived from measurements, the mean absolute error was 0.33 eV (29% of the mean size) in rev-vdW-DF2, 0.49 (43%) in r²SCAN+rVV10, 0.33 (29%) in optB88-vdW and 0.29 (25%) in RPBE. In rev-vdW-DF2, all of them were too strong. RPBE's error is mostly that of NH₃ and two alkanes, which it binds too weakly or not at all. In rev-vdW-DF2, 7 differences between them of over 0.2 eV (0.61 on average) were 25% off, and 100% had the right sign. So rev-vdW-DF2 missed our pass mark (0.2 eV and 25%, with differences under 50% off and 85% right in sign). Trends between faces are barely tested. No measured case had a halogen, a precursor or a large ligand, or was on Mo or a compound.", "That check is of clean faces. Among spectators only two values were checked, water's binding among O on Ru and CO's barrier to burning among O on Rh (with 0.44 of a layer, against the measured 0.5), and the mean absolute error was 0.18 eV (20% of the mean size) in rev-vdW-DF2, 0.33 (37%) in r²SCAN+rVV10, 0.18 (21%) in optB88-vdW and 0.27 (30%) in RPBE. These are too few for a pass.", "A lower arrangement may exist. A fragment that is no step's reactant has seldom had such a start.", "Of 161 random states and tops on covered faces, a search twice as long from another seed found one lower by over 0.1 eV for 29 (18%), by 1.12 eV at most, and only a higher one for 25. It found one for 1 of the 2 that had none.", "In 14 random cases with no spin in the narrower cells, VASP's r²SCAN+rVV10 gave the saddles' heights over their two ends within 0.008 eV of this program's on average (1.0% of their mean size), and 0.04 eV at worst."], "search": "The learned potential PET-MAD relaxed 73 starts, and then 32 changes to the lowest. Another learned potential relaxed the lowest again. DFT relaxed 4 of the proposed structures.", "reaction": "CH3CH(CH3)OH(g) → CH3CH(CH3)OH*", "its_energy_eV": {"covered": {"rev-vdW-DF2": -0.84, "r²SCAN+rVV10": -0.97, "optB88-vdW": -0.93, "RPBE": 0.25, "range": "1.22 eV, 163% of their mean size (0.13 eV without RPBE)", "signs": "differ, but only by RPBE's"}, "clean": {"rev-vdW-DF2": -1.03, "r²SCAN+rVV10": -1.19, "optB88-vdW": -1.08, "RPBE": -0.13}}, "rise_from_the_clean_face_eV": {"rev-vdW-DF2": 0.19, "r²SCAN+rVV10": 0.22, "optB88-vdW": 0.16, "RPBE": 0.38, "range": "0.22 eV, 93% of their mean size (0.06 eV without RPBE)", "signs": "agree"}, "in_rev-vdW-DF2": {"bonded": "O to 2 Mo", "bonded_on_the_clean_face": "O to 2 Mo", "bonds_to_the_slab_Å": {"O11–Mo(s)": [2.37, 2.41]}, "own_bonds_Å": {"C1–C5": 1.51, "C5–C7": 1.51, "C5–O11": 1.49}, "bader_charge_e": -0.09, "bader_charges_e": {"C1": 0.02, "C5": 0.39, "C7": 0.02, "O11": -1.11}, "work_function_eV": {"the_layer_alone": 3.73, "with_it": 3.36}, "wavenumbers_cm-1": "47 54 64 124 136 196 230 274 364 433 480 505 745 875 907 917 1005 1115 1135 1192 1298 1315 1348 1364 1424 1425 1437 1447 2891 2924 2931 2994 2998 3005 3009 3277", "to_the_nearest_spectators_Å": ["H8–H(l) 2.48", "H6–H(l) 2.77", "H12–H(l) 2.80"], "structure_Å": "C1 0.00 0.00 3.81; H2 -0.06 -0.72 4.63; H3 -0.87 -0.14 3.15; H4 -0.04 1.01 4.24; C5 1.28 -0.21 3.03; H6 1.28 -1.21 2.54; C7 2.56 -0.02 3.81; H8 3.43 -0.16 3.15; H9 2.61 1.00 4.24; H10 2.61 -0.74 4.64; O11 1.29 0.70 1.85; H12 1.09 1.63 2.11; Mo(s) -0.04 0.65 -0.10; Mo(s) 2.70 0.58 -0.11; H(l) 5.62 0.37 2.12; H(l) 3.36 -3.03 2.45; H(l) 2.77 3.84 2.51"}, "notes": ["Some of the clean face's values are from a cell of another width."], "run_times": ["a search for a fragment's layers with the learned potential PET-MAD (172 atoms): 2,164 s on 16 vCPUs (Intel Xeon).", "anneals by molecular dynamics, and relaxations with a learned potential, and not DFT (136 atoms): 90 s on one shared H100.", "relaxations with a learned potential, and not DFT, 2 runs (136 to 148 atoms): 1 to 2 s each on one shared H100.", "rev-vdW-DF2 relaxation of a slab in our DFT code, 8 runs (136 to 148 atoms): 226 to 886 s each on 16 vCPUs (AMD EPYC, Intel Xeon).", "rev-vdW-DF2 single point on a slab in our DFT code, with a search for lower electronic states, 3 runs (136 to 148 atoms): 68 to 747 s each on 16 vCPUs (AMD EPYC).", "a search for a fragment's poses with the learned potential PET-MAD (112 atoms): 596 s on 16 vCPUs (AMD EPYC).", "a search for a fragment's poses among spectators with the learned potential PET-MAD (148 atoms): 922 s on 16 vCPUs (AMD EPYC).", "r²SCAN+rVV10 single point on a slab in our DFT code, with a search for lower electronic states, 2 runs (136 to 148 atoms): 278 to 309 s each on 16 vCPUs (AMD EPYC, Intel Xeon).", "optB88-vdW single point on a slab in our DFT code, with a search for lower electronic states, 2 runs (136 to 148 atoms): 112 to 261 s each on 16 vCPUs (AMD EPYC, Intel Xeon).", "RPBE single point on a slab in our DFT code, with a search for lower electronic states, 2 runs (136 to 148 atoms): 104 to 118 s each on 16 vCPUs (AMD EPYC).", "rev-vdW-DF2 force constants of an adsorbate by finite differences in our DFT code, 2 runs (148 atoms): 1,322 to 3,763 s each on 16 vCPUs (AMD EPYC, Intel Xeon)."]}